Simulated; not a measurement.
{"formula": "CsRbNpS3", "space_group": "C2/c", "property": "electric field gradients and quadrupole couplings", "method": {"name": "r²SCAN+rVV10", "program": "dft", "known_error": "In our tests on 74 crystals, none a known magnet or with a U, 83 quadrupole couplings lay typically 10% from the measured ones, but small ones can be far off, and in four salts with nearly degenerate d orbitals Fe's Mössbauer splittings were mostly 1.6 to 3 times too large."}, "notes": ["The gradients are for atoms at rest. Vzz is the tensor's principal value of largest size. A coupling is the size of eQVzz/h, for the isotope's tabulated quadrupole moment Q (Stone, IAEA, INDC(NDS)-0833, 2021). A site's number counts its element's sites in the structure's order.", "Spin–orbit coupling is left out, which can move the gradients at and beside Np. In our tests it moved some heavy elements' by next to nothing, and Bi's in Bi₂Se₃ by over half.", "The gradients are those of the magnetic state, whose order, uneven filling of the orbitals or slight distortion can give a site a gradient or an asymmetry that the structure's symmetry forbids. Where it makes a site's atoms differ, the largest is given. An NQR line leaves out the hyperfine field of that order, which would split it.", "The remaining notes are on the crystal's structure and ground state.", "A partly filled 5f shell has several states in r²SCAN, and a calculation can end in one that is up to 0.1 eV per atom above the lowest, with another gap and another ranking of the magnetic orders.", "The ground state's moments on neptunium are the spins alone, without the orbital moments that spin–orbit coupling brings. The real moments on neptunium, and their order, may be quite different, or they may vanish.", "r²SCAN puts the filled 5f levels of neptunium too high and the empty ones too low, so the real gap may be much wider than r²SCAN's.", "r²SCAN+rVV10 can choose the wrong magnetic order, or give one to a crystal that really has none."], "caution": "The crystal's structure or ground state is in some doubt; see the notes after the results.", "structure": {"cell": {"a": 7.63, "b": 15.776, "c": 7.261, "beta": 103.45}, "sites": [["Cs", "4e", 0, 0.2499, 0.25], ["Rb", "4e", 0, 0.5871, 0.25], ["Np", "4e", 0, 0.947, 0.25], ["S", "4e", 0, 0.787, 0.25], ["S", "8f", 0.2132, 0.0452, 0.5068]], "relaxed_in": "r²SCAN+rVV10", "starting_structure": "a calculated one from the Alexandria database"}, "values": {"sites": {"Cs": {"Vzz_1e21_V_per_m2": -4.3, "asymmetry": 0.46, "isotope": "133Cs", "quadrupole_coupling_size_MHz": 0.357, "highest_NQR_line_MHz": 0.075}, "Rb": {"Vzz_1e21_V_per_m2": 3.93, "asymmetry": 0.58, "Vzz_axis": "at 90° to its shortest bond (to S)", "isotope": "87Rb", "quadrupole_coupling_size_MHz": 12.7, "highest_NQR_line_MHz": 6.7}, "Np": {"Vzz_1e21_V_per_m2": null}, "S1": {"Vzz_1e21_V_per_m2": -5.11, "asymmetry": 0.14, "isotope": "33S", "quadrupole_coupling_size_MHz": 8.57, "highest_NQR_line_MHz": 4.3}, "S2": {"Vzz_1e21_V_per_m2": 1.17, "asymmetry": 0.33, "isotope": "33S", "quadrupole_coupling_size_MHz": 1.96, "highest_NQR_line_MHz": 0.999}}}, "ground_state": {"method": "r²SCAN+rVV10", "program": "dft", "energy_above_hull_meV_per_atom": 96, "magnetic_order": "ferromagnetic", "kind_of_order_is_decided_in_this_method": false}, "notes_on_the_results": {"notes": ["In 10²¹ V/m², Vzz comes out as +21.4 (asymmetry 0.36) at Np. That isn't given as a value, since the f shell may be partly filled, and this calculation can't be relied on for which of its orbitals are filled.", "The remaining notes are on the crystal's structure and ground state.", "The magnetic order is undecided, since the lowest states are too close to rank with confidence."]}, "run_times": {"this_property": ["r²SCAN+rVV10 single point with electric field gradients (12 atoms, 96 k-points, spin-polarised): 81 s on 16 vCPUs (Intel Xeon)."]}}